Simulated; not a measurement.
{"formula": "ZnGa2S4", "space_group": "P-42m", "property": "point defect", "of": {"defect": "S vacancy"}, "method": {"name": "DD-RSH-CAM supercell at one k-point, with the atoms held where r²SCAN left them after a search in PBEsol, and corrected for its size", "program": "VASP 6.6.1, with our DFT code for the band gap and the permittivities, and pydefect 0.10.1 for the correction", "known_error": "Seven anion vacancies' levels were 0.2 eV from measured ones on average."}, "notes": ["Charges from +2 to −2 were calculated, in a supercell of 56 atoms whose images lie 10.8 Å apart. There, at one mean-value k-point, away from Γ, VASP relaxed 14 defect structures with PBEsol, and then, with r²SCAN, the best at each charge that the defect held. A relaxation stops, often at its first step in the second functional, once it is predicted to gain under 4 meV more in the first or 8 meV in the second, and that gain is counted. One that runs out of steps may have up to 50 meV left. The size correction (after Kumagai and Oba) uses a static permittivity of 8.5 to 9.1 by axis.", "Only the nearest neighbours are listed, so longer bonds may be left out.", "The remaining notes are on the crystal's structure and ground state.", "A real form can lie above another if it is made at high pressure or temperature. DFT can also misrank two forms, as r²SCAN puts rutile above anatase, and hcp Co above bcc.", "The gap in r²SCAN is typically 20 to 30% too narrow, by our tests."], "caution": "Some of these results are doubtful; see the notes after them.", "structure": {"cell": {"a": 5.191, "c": 5.387}, "sites": [["Zn", "1a", 0, 0, 0], ["Ga", "2f", 0.5, 0, 0.5], ["S", "4n", 0.2621, 0.2621, 0.2453]], "relaxed_in": "r²SCAN", "starting_structure": "a calculated one from the Materials Project"}, "values": {"host_band_gap_eV": 3.75, "stable_charges": [2, 0, -1, -2], "transition_levels": [{"charges": "+2/0", "above_valence_band_eV": 1.65, "below_conduction_band_eV": 2.1}, {"charges": "0/-1", "above_valence_band_eV": 3.16, "below_conduction_band_eV": 0.6}, {"charges": "-1/-2", "above_valence_band_eV": 3.27, "below_conduction_band_eV": 0.48}]}, "ground_state": {"method": "r²SCAN", "program": "our DFT code", "energy_above_hull_meV_per_atom": 9, "magnetic_order": "none"}, "notes_on_the_results": {"notes": ["VASP then ran DD-RSH-CAM on five of the defect's structures and on the perfect cell, with the atoms held. Those are the states that were stable in r²SCAN or might become so, and the hybrid hasn't tested any other charge. The valence-band top is the perfect cell's highest level, moved by r²SCAN's step from its k-point to the true top, and the gap of 3.8 eV is DD-RSH-CAM's by our DFT code. DD-RSH-CAM's share of exact exchange falls from 100% at short range to 18% at long range, which is the inverse of the crystal's electronic permittivity, and is half way between at 0.4 Å.", "As the Fermi level rises through the gap, the defect's charge goes from +2 to 0, then −1, then −2. (+2/0) lies 1.65 eV above the valence-band top and 2.10 eV below the conduction-band bottom. It takes more than one electron at once (negative U), and there the charge +1 lies 0.38 eV higher. (0/−1) lies 3.16 eV above the valence-band top and 0.60 eV below the conduction-band bottom. (−1/−2) lies 3.27 eV above the valence-band top and 0.48 eV below the conduction-band bottom.", "Counting from the valence-band top, the study from r²SCAN's energies, in HSE06's gap of 3.2 eV, has (+2/0) at 1.19 eV; (0/−1) at 2.69 eV; (−1/−2) at 2.72 eV. That puts (+2/0) 1.98 eV, (0/−1) 0.48 eV and (−1/−2) 0.46 eV below HSE06's conduction-band bottom.", "At a charge of +2, its 2 nearest Ga (at first 2.29 Å away) move about 0.6 Å outwards, and its nearest Zn (at first 2.33 Å away) moves about 0.55 Å outwards. At a charge of 0, its 2 nearest Ga (at first 2.29 Å away) move about 0.35 Å inwards, and its nearest Zn (at first 2.33 Å away) moves about 0.5 Å outwards. At a charge of −1, with one unpaired electron and 52% of the atoms' spin on two Ga, its 2 nearest Ga (at first 2.29 Å away) move about 0.3 Å inwards, and its nearest Zn (at first 2.33 Å away) moves about 0.7 Å inwards. At a charge of −2, one Zn atom nearby moves 1.2 Å towards the site, and then has 1 S at 2.38 Å and 2 Ga at 2.45 Å.", "The charge −1 is stable by only 0.05 eV, which is within this method's error, so it may not be stable at all.", "The remaining notes are on the crystal's structure and ground state.", "The crystal lies 9 meV per atom above another structure of this formula, one from the Materials Project in space group I-4."]}, "run_times": {"this_property": ["Our DFT code, r²SCAN DFPT permittivity and Born charges with their ground state (7 atoms, 96 k-points, further k-points of its own for the field's response): 44 s on 4 vCPUs (AMD EPYC).", "Our DFT code, RPA@r²SCAN dielectric matrix at one q-point with its ground state (7 atoms, 4 k-points, 1,303 empty bands, 150 eV screening cutoff): 28 s on 16 vCPUs (Intel Xeon).", "Our DFT code, DD-RSH-CAM single point (7 atoms, 54 k-points): 18 s on 16 vCPUs (Intel Xeon).", "Our DFT code, DD-RSH-CAM's screened stand-in single point with band energies, 2 runs (7 atoms, 54 k-points): 24 s (bands at 1 k-point) and 25 s (bands at 4 k-points) on 16 vCPUs.", "Our DFT code, r²SCAN single point (7 atoms, 54 k-points): 8 s on 4 vCPUs (Intel Xeon).", "Our DFT code, HSE06 single point with band energies, 2 runs (7 atoms, 54 k-points): 19 s (bands at 1 k-point) and 43 s (bands at 4 k-points) on 16 vCPUs (Intel Xeon).", "Our DFT code, r²SCAN single point with band energies (7 atoms, 128 k-points, bands at 4 k-points): 9 s on 4 vCPUs (Intel Xeon).", "Our DFT code, r²SCAN DFPT Γ-point phonons, permittivity and Born charges with their ground state (7 atoms, 96 k-points, further k-points of its own for the field's response): 44 s on 4 vCPUs (AMD EPYC 9R45).", "pydefect, finite-size charge corrections, 18 runs: 2 to 3 s each on 4 vCPUs, summing to 39 s.", "Its runs, timed or not, include those on the perfect crystal, and the semilocal search for the defect's structures."]}}